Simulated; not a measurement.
{"formula": "TaW", "space_group": "C2/m", "property": "plasma frequency and Fermi velocity", "method": {"name": "r²SCAN", "program": "The DFT code and BoltzTraP2 26.3.1", "known_error": "In our tests on 28 metals, its plasma frequencies missed the measured ones by 13% in the median and were mostly too high, most of all in the magnets Fe and FeSn, at 1.7 and 2.6 times the measured."}, "notes": ["BoltzTraP2 interpolated the bands from 1513 irreducible k-points. The sums over the Fermi surface are at 300 K, without spin–orbit coupling. The plasma frequency is Drude's, unscreened. All electrons are taken to have one mean free path λ, which isn't calculated. Correlations that make electrons heavier are left out."], "structure": {"cell": {"a": 10.225, "b": 3.216, "c": 6.505, "beta": 109.19}, "sites": [["Ta", "2a", 0, 0, 0], ["Ta", "4i", 0.3321, 0, 0.1743], ["W", "2c", 0, 0, 0.5], ["W", "4i", 0.3345, 0, 0.6604]], "relaxed_in": "r²SCAN", "starting_structure": "a calculated one from the Alexandria database"}, "values": {"plasma_frequency_eV": 6.84, "rms_fermi_velocity_1e5_m_per_s": 6.9, "resistivity_times_mean_free_path_1e-16_ohm_m2": 7.78, "lowest_plasma_frequency_eV": 6.12, "highest_plasma_frequency_eV": 7.35, "resistivity_times_mean_free_path_along_best_axis_1e-16_ohm_m2": 6.59, "resistivity_times_mean_free_path_along_worst_axis_1e-16_ohm_m2": 10.2}, "ground_state": {"method": "r²SCAN", "program": "dft", "energy_above_hull_meV_per_atom": 32, "magnetic_order": "none"}, "notes_on_the_results": {"notes": ["The plasma frequency is 7.35 eV along b, 7.00 at 9° from c and 6.12 at 9° from the normal to the bc plane, with a root mean square of 6.84. On their own k-mesh, these sums have 0.63 states per eV and atom at the Fermi level.", "The resistivity times λ is 6.59 × 10⁻¹⁶ Ω m² along b, 7.38 at 7° from c and 10.2 at 7° from the normal to the bc plane, with a harmonic mean of 7.78.", "The remaining notes are on the crystal's structure and ground state.", "The crystal lies 32 meV per atom above another structure of this formula, one from OQMD in space group Imma."]}, "run_times": {"this_property": ["r²SCAN single point with band energies, 5 runs (6 atoms, 480 k-points): from 10 s (bands at 320 k-points) to 20 s (bands at 1,513 k-points) on 16 vCPUs (AMD EPYC), summing to 64 s.", "BoltzTraP2, band interpolation and Boltzmann transport, 3 runs (6 atoms, 8 bands): from 16 s (221 irreducible k-points) to 27 s (1,513 irreducible k-points) on 4 vCPUs (AMD EPYC), summing to 60 s.", "Together these used 21 vCPU-minutes."]}}